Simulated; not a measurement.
{"material": "Mo₀.₅W₀.₅Se₂ on PtS₂", "family": "stacked monolayers of transition-metal dichalcogenides", "design": {"first": "PtS2", "second": "Mo0.5W0.5Se2"}, "what": "The band offsets of one monolayer on another. The barrier for an electron is the second sheet's conduction edge less the first's, and for a hole the first's valence edge less the second's. Where a sheet's two faces are of different elements, the one named last faces the other sheet. A polar sheet's free structure may be given either way up. No sheet's stability was tested. Structures are Cartesian, in Å.", "method": "Each free sheet is relaxed in r²SCAN+rVV10 within its structure type, after a rough relaxation in PBEsol. Its band edges against the vacuum are HSE06's, with r²SCAN's shift by spin–orbit coupling. A slightly strained common cell, relaxed in r²SCAN+rVV10, adds the dipole that joining makes. It stands for a twisted or incommensurate stack, on which the spacing and binding depend. The sheets' mixing of states and screening of each other are left out, as are excitons, and an alloy is one ordered cell. All is in VASP, without spin polarisation.", "check_against_measurements": {"summary": "Five measured barriers for electrons, all between dichalcogenides of Mo, W or Pt, were missed by 0.07 eV on average, and the difference between two that share a sheet by 0.13 eV, against 0.29 for predicting no change. Three are differences of excitons' energies that neglect their binding, so are probably too small (Baranowski 2017, Catanzaro 2023, Zhao 2024), one is converted from a valence offset (Li 2021, with Goryca 2019's gaps), and the only one from tunnelling spectra was missed by 0.26 eV (Zhang 2025). No polar sheet, no sheet of Zr, Hf or Pd, and no gap or binding energy was checked.", "properties": {"barrier for electrons": {"bar": "missed, with only five measured junctions and four independent changes, where it asks for six of each (their error in a change was 0.13 eV, against 0.29 for predicting none)", "least_change_taken_as_resolved": "0.3 eV"}}, "failed": {"barrier for holes": "an error in a change of 1.12 eV, against a bar of 0.35 and 1.07 for predicting no change, mostly through three doubtful measurements among nine"}}, "first": {"name": "PtS2", "formula": "PtS2", "structure_type": "octahedra, like CdI₂", "edges_against_the_facing_vacuum_eV": {"r2SCAN": {"valence": -6.638, "conduction": -4.574}, "HSE06": {"valence": -7.033, "conduction": -4.344}, "HSE06_with_spin_orbit_shift": {"valence": -6.944, "conduction": -4.323}}, "edges_in_this_cell's_zone": ["0.49 Å⁻¹ from Γ", "0.46 Å⁻¹ from Γ"], "gap_eV": 2.621, "least_direct_gap_eV": 2.742, "vacuum_rise_from_far_to_facing_side_eV": -0.0, "before_relaxing": {"symbols": ["S", "Pt", "S"], "cell": [[3.4463, 0.0, 0.0], [-1.72315, 2.984583, 0.0], [0.0, 0.0, 16.719636]], "positions": [[-0.0, 1.989722, 7.0], [0.0, 0.0, 8.359818], [1.72315, 0.994861, 9.719636]]}, "relaxed": {"symbols": ["S", "Pt", "S"], "cell": [[3.526141, 0.0, 0.0], [-1.76307, 3.053728, 0.0], [0.0, 0.0, 16.491463]], "positions": [[-0.0, 2.035818, 7.0], [-0.0, 0.0, 8.245732], [1.76307, 1.017909, 9.491463]]}}, "second": {"name": "Mo0.5W0.5Se2", "formula": "MoWSe4", "structure_type": "trigonal prisms, with the metals ordered in a 2×2 cell", "edges_against_the_facing_vacuum_eV": {"r2SCAN": {"valence": -5.431, "conduction": -3.841}, "HSE06": {"valence": -5.625, "conduction": -3.689}, "HSE06_with_spin_orbit_shift": {"valence": -5.459, "conduction": -3.7}}, "edges_in_this_cell's_zone": ["K", "K"], "gap_eV": 1.759, "least_direct_gap_eV": 1.759, "vacuum_rise_from_far_to_facing_side_eV": -0.0, "before_relaxing": {"symbols": ["Se", "Mo", "Se", "Se", "Mo", "Se", "Se", "W", "Se", "Se", "W", "Se"], "cell": [[6.7072, 0.0, 0.0], [-3.3536, 5.808606, 0.0], [0.0, 0.0, 17.349461]], "positions": [[-0.0, 1.936202, 7.0], [0.0, 0.0, 8.674731], [-0.0, 1.936202, 10.349461], [-1.6768, 4.840505, 7.0], [-1.6768, 2.904303, 8.674731], [-1.6768, 4.840505, 10.349461], [3.3536, 1.936202, 7.0], [3.3536, 0.0, 8.674731], [3.3536, 1.936202, 10.349461], [1.6768, 4.840505, 7.0], [1.6768, 2.904303, 8.674731], [1.6768, 4.840505, 10.349461]]}, "relaxed": {"symbols": ["Se", "Mo", "Se", "Se", "Mo", "Se", "Se", "W", "Se", "Se", "W", "Se"], "cell": [[6.614551, 0.000337, 0.0], [-3.306984, 5.727864, 0.0], [0.0, 0.0, 17.327171]], "positions": [[0.001063, 1.909902, 7.0], [0.004813, 0.002779, 8.663585], [0.001063, 1.909902, 10.327171], [-1.652429, 4.773834, 7.0], [-1.648679, 2.866711, 8.663585], [-1.652429, 4.773834, 10.327171], [3.306635, 1.909087, 7.002465], [-0.004978, 5.72499, 8.663585], [3.306635, 1.909087, 10.324706], [1.653143, 4.773019, 7.002465], [1.648514, 2.861058, 8.663585], [1.653143, 4.773019, 10.324706]]}}, "alignment": "type II, with electrons in PtS₂ and holes in Mo₀.₅W₀.₅Se₂, 1.24 eV apart", "barriers_from_first_into_second_eV": {"electron": 0.52, "hole": -1.381}, "stack": {"principal_strains": [[0.0205, 0.0204], [-0.0192, -0.0193]], "spacing_A": 3.456, "rigid_binding_meV_per_A2": 16.23, "rise_of_second_sheet_by_the_dipole_eV": -0.103, "before_relaxing": {"symbols": ["S", "Pt", "S", "S", "Pt", "S", "S", "Pt", "S", "S", "Pt", "S", "S", "Pt", "S", "S", "Pt", "S", "S", "Pt", "S", "S", "Pt", "S", "S", "Pt", "S", "S", "Pt", "S", "S", "Pt", "S", "S", "Pt", "S", "S", "Pt", "S", "Se", "Mo", "Se", "Se", "Mo", "Se", "Se", "W", "Se", "Se", "W", "Se", "Se", "Mo", "Se", "Se", "Mo", "Se", "Se", "W", "Se", "Se", "W", "Se", "Se", "Mo", "Se", "Se", "Mo", "Se", "Se", "W", "Se", "Se", "W", "Se", "Se", "Mo", "Se", "Se", "Mo", "Se", "Se", "W", "Se", "Se", "W", "Se"], "cell": [[12.973952, 0.0, 0.0], [6.48757, 11.235429, 0.0], [0.0, 0.0, 23.157634]], "positions": [[11.477429, 8.930727, 7.0], [9.980511, 10.371166, 8.245732], [9.481407, 8.354551, 9.491463], [14.970371, 8.066463, 7.0], [13.473453, 9.506902, 8.245732], [12.974348, 7.490287, 9.491463], [5.48936, 7.202199, 7.0], [16.966394, 8.642638, 8.245732], [16.467289, 6.626023, 9.491463], [8.982302, 6.337935, 7.0], [7.485384, 7.778374, 8.245732], [6.986279, 5.761759, 9.491463], [12.475243, 5.473671, 7.0], [10.978325, 6.91411, 8.245732], [10.47922, 4.897496, 9.491463], [2.994232, 4.609408, 7.0], [14.471266, 6.049847, 8.245732], [13.972162, 4.033232, 9.491463], [6.487174, 3.745144, 7.0], [4.990256, 5.185583, 8.245732], [4.491151, 3.168968, 9.491463], [9.980115, 2.88088, 7.0], [8.483197, 4.321319, 8.245732], [7.984092, 2.304704, 9.491463], [13.473056, 2.016616, 7.0], [11.976138, 3.457055, 8.245732], [11.477034, 1.44044, 9.491463], [3.992046, 1.152352, 7.0], [2.495128, 2.592791, 8.245732], [1.996023, 0.576177, 9.491463], [7.484987, 0.288089, 7.0], [5.988069, 1.728528, 8.245732], [11.976535, 10.947342, 9.491463], [17.465498, 10.659254, 7.0], [9.48101, 0.864264, 8.245732], [15.469476, 10.083078, 9.491463], [7.984488, 9.79499, 7.0], [0.0, 0.0, 8.245732], [5.988465, 9.218815, 9.491463], [10.039715, 3.914596, 16.157634], [10.036041, 5.784989, 14.494049], [10.039715, 3.914596, 12.830463], [11.66131, 1.105739, 16.157634], [11.657636, 2.976132, 14.494049], [11.66131, 1.105739, 12.830463], [6.797897, 3.915561, 16.155169], [10.045632, 0.172984, 14.494049], [6.797897, 3.915561, 12.832928], [8.419493, 1.106703, 16.155169], [8.424036, 2.981841, 14.494049], [8.419493, 1.106703, 12.832928], [3.552739, 3.914596, 16.157634], [16.523017, 5.784989, 14.494049], [3.552739, 3.914596, 12.830463], [5.174334, 1.105739, 16.157634], [5.17066, 2.976132, 14.494049], [5.174334, 1.105739, 12.830463], [13.284873, 3.915561, 16.155169], [3.558656, 0.172984, 14.494049], [13.284873, 3.915561, 12.832928], [1.932517, 1.106703, 16.155169], [1.93706, 2.981841, 14.494049], [1.932517, 1.106703, 12.832928], [13.2835, 9.532311, 16.157634], [13.279826, 11.402704, 14.494049], [13.2835, 9.532311, 12.830463], [14.905095, 6.723453, 16.157634], [14.901421, 8.593847, 14.494049], [14.905095, 6.723453, 12.830463], [10.041682, 9.533275, 16.155169], [13.289417, 5.790698, 14.494049], [10.041682, 9.533275, 12.832928], [11.663278, 6.724418, 16.155169], [11.667821, 8.599556, 14.494049], [11.663278, 6.724418, 12.832928], [6.796524, 9.532311, 16.157634], [19.766802, 11.402704, 14.494049], [6.796524, 9.532311, 12.830463], [8.418119, 6.723453, 16.157634], [8.414445, 8.593847, 14.494049], [8.418119, 6.723453, 12.830463], [16.528658, 9.533275, 16.155169], [6.802441, 5.790698, 14.494049], [16.528658, 9.533275, 12.832928], [5.176302, 6.724418, 16.155169], [5.180845, 8.599556, 14.494049], [5.176302, 6.724418, 12.832928]]}, "relaxed": {"symbols": ["S", "Pt", "S", "S", "Pt", "S", "S", "Pt", "S", "S", "Pt", "S", "S", "Pt", "S", "S", "Pt", "S", "S", "Pt", "S", "S", "Pt", "S", "S", "Pt", "S", "S", "Pt", "S", "S", "Pt", "S", "S", "Pt", "S", "S", "Pt", "S", "Se", "Mo", "Se", "Se", "Mo", "Se", "Se", "W", "Se", "Se", "W", "Se", "Se", "Mo", "Se", "Se", "Mo", "Se", "Se", "W", "Se", "Se", "W", "Se", "Se", "Mo", "Se", "Se", "Mo", "Se", "Se", "W", "Se", "Se", "W", "Se", "Se", "Mo", "Se", "Se", "Mo", "Se", "Se", "W", "Se", "Se", "W", "Se"], "cell": [[12.973952, 0.0, 0.0], [6.48757, 11.235429, 0.0], [0.0, 0.0, 23.251668]], "positions": [[11.477318, 8.930962, 7.000316], [9.980773, 10.369442, 8.209667], [9.47996, 8.352084, 9.418706], [14.969903, 8.06715, 7.000485], [13.472497, 9.506806, 8.209352], [12.975879, 7.491672, 9.4219], [5.488342, 7.201832, 7.000606], [16.965453, 8.642636, 8.210473], [16.468044, 6.625427, 9.420904], [8.98219, 6.339173, 7.002087], [7.484911, 7.777184, 8.212176], [6.983959, 5.761425, 9.42273], [12.475539, 5.474458, 7.000748], [10.97888, 6.914061, 8.209874], [10.480788, 4.90259, 9.417315], [2.994325, 4.609192, 7.002138], [14.47246, 6.051329, 8.209483], [13.978305, 4.034786, 9.412142], [6.487428, 3.744969, 7.002178], [4.990691, 5.185482, 8.21188], [4.496609, 3.164806, 9.4191], [9.979969, 2.881838, 7.000354], [8.482279, 4.322222, 8.211355], [7.983709, 2.309615, 9.419482], [13.473399, 2.017357, 7.001199], [11.97635, 3.458337, 8.209352], [11.475652, 1.443768, 9.409355], [3.993286, 1.151188, 7.0], [2.49653, 2.592521, 8.209962], [1.996457, 0.570403, 9.410611], [7.485153, 0.287334, 7.001128], [5.988296, 1.728346, 8.210459], [11.976294, 10.944739, 9.420476], [17.463481, 10.658498, 7.000957], [9.479099, 0.864934, 8.2099], [15.464723, 10.08455, 9.417495], [7.985072, 9.793663, 7.001138], [-0.000683, -0.001033, 8.207076], [5.98174, 9.21701, 9.414895], [10.039923, 3.916065, 16.249091], [10.035709, 5.784047, 14.559419], [10.039215, 3.909406, 12.873762], [11.66265, 1.106208, 16.251668], [11.655823, 2.97498, 14.565912], [11.665579, 1.102508, 12.883466], [6.796032, 3.915024, 16.244337], [10.045635, 0.170261, 14.56285], [6.794753, 3.913766, 12.869444], [8.417174, 1.105399, 16.244872], [8.422227, 2.980314, 14.559918], [8.419724, 1.101577, 12.8742], [3.554955, 3.917067, 16.248674], [3.549352, 5.786788, 14.559206], [3.55006, 3.919075, 12.871885], [5.176908, 1.107305, 16.247849], [5.170021, 2.977643, 14.559453], [5.17501, 1.110443, 12.869505], [13.282753, 3.915746, 16.247785], [3.560048, 0.174121, 14.561771], [13.276078, 3.912656, 12.882051], [1.931971, 1.10636, 16.247548], [1.935853, 2.984786, 14.564459], [1.930176, 1.111212, 12.884274], [13.285104, 9.533509, 16.247021], [6.792261, 0.167035, 14.558567], [13.285745, 9.533036, 12.867229], [14.906996, 6.724895, 16.247587], [14.90174, 8.5935, 14.558737], [14.904815, 6.723709, 12.868719], [10.041015, 9.532396, 16.245422], [13.287872, 5.791441, 14.56047], [10.041065, 9.536646, 12.87332], [11.66121, 6.723884, 16.244125], [11.667919, 8.599871, 14.558203], [11.658793, 6.721751, 12.871842], [6.798861, 9.532516, 16.249986], [0.307322, 0.167141, 14.566923], [6.804354, 9.535607, 12.876723], [8.420048, 6.72399, 16.247284], [8.417119, 8.59357, 14.561002], [8.421423, 6.723781, 12.86745], [16.527109, 9.531336, 16.245822], [6.803296, 5.790044, 14.557893], [16.531805, 9.530013, 12.874879], [5.175212, 6.72313, 16.243793], [5.182713, 8.599246, 14.560795], [5.177213, 6.724484, 12.870494]]}}, "run_times": ["r²SCAN+rVV10 relaxation of a free sheet in VASP, on 9×9 k-points (3 atoms): 196 s on 16 vCPUs (Intel Xeon).", "r²SCAN and HSE06 bands of a free sheet in VASP, on 18×18 k-points (3 atoms): 285 s on 16 vCPUs (AMD EPYC).", "r²SCAN bands of a free sheet with spin–orbit coupling in VASP, on 36×36 k-points (3 atoms): 313 s on 16 vCPUs (AMD EPYC).", "r²SCAN+rVV10 relaxation of a free sheet in VASP, on 5×5 k-points (12 atoms): 2,702 s on 16 vCPUs (Intel Xeon).", "r²SCAN and HSE06 bands of a free sheet in VASP, on 6×6 k-points (12 atoms): 463 s on 60 vCPUs (Intel Xeon).", "r²SCAN bands of a free sheet with spin–orbit coupling in VASP, on 6×6 k-points (12 atoms): 241 s on 60 vCPUs (Intel Xeon).", "r²SCAN+rVV10 search for the stack's spacing in VASP, on 2×2 k-points (87 atoms): 1,531 s on 60 vCPUs (AMD EPYC).", "r²SCAN+rVV10 relaxation of the stack in VASP, on 2×2 k-points (87 atoms): 1,738 s on 60 vCPUs (AMD EPYC).", "r²SCAN+rVV10 energy and dipole of the stack in VASP, on 2×2 k-points (87 atoms): 846 s on 60 vCPUs (AMD EPYC).", "r²SCAN+rVV10 energy and dipole of the stack's lower sheet in VASP, on 2×2 k-points (39 atoms): 348 s on 60 vCPUs (AMD EPYC).", "r²SCAN+rVV10 energy and dipole of the stack's upper sheet in VASP, on 2×2 k-points (48 atoms): 462 s on 60 vCPUs (AMD EPYC)."]}